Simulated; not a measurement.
{"formula": "K2NaHgF6", "space_group": "P2_1/c", "property": "electric field gradients and quadrupole couplings", "method": {"name": "r²SCAN", "program": "dft", "known_error": "These runs use the DFT code's usual PAW data, as the ground state did."}, "notes": ["The gradients are for atoms at rest. Vzz is the tensor's principal value of largest size. A coupling is the size of eQVzz/h, for the isotope's tabulated quadrupole moment Q (Stone, IAEA, INDC(NDS)-0833, 2021). A site's number counts its element's sites in the structure's order.", "Spin–orbit coupling is left out, which can move the gradients at and beside Hg. In our tests it moved some heavy elements' by next to nothing, and Bi's in Bi₂Se₃ by over half.", "We haven't compared a gradient at Hg with measurement, so the known error doesn't cover it.", "The gradients are those of the magnetic state, whose order, uneven filling of the orbitals or slight distortion can give a site a gradient or an asymmetry that the structure's symmetry forbids. Where it makes a site's atoms differ, the largest is given. An NQR line leaves out the hyperfine field of that order, which would split it.", "The remaining notes are on the crystal's structure and ground state.", "r²SCAN can choose the wrong magnetic order, or give one to a crystal that really has none."], "caution": "Some of these results are doubtful; see the notes after them.", "values": {"sites": {"K": {"Vzz_1e21_V_per_m2": -0.99, "asymmetry": 0.92, "isotope": "39K", "quadrupole_coupling_size_MHz": 1.45, "highest_NQR_line_MHz": 0.82}, "Na": {"Vzz_1e21_V_per_m2": -1.61, "asymmetry": 0.42, "isotope": "23Na", "quadrupole_coupling_size_MHz": 4.04, "highest_NQR_line_MHz": 2.08}, "Hg": {"Vzz_1e21_V_per_m2": -22.3, "asymmetry": 0.3, "Vzz_axis": "towards a neighbouring F", "isotope": "201Hg", "quadrupole_coupling_size_MHz": 209, "highest_NQR_line_MHz": 106}, "F1": {"Vzz_1e21_V_per_m2": 5.21, "asymmetry": 0.13}, "F2": {"Vzz_1e21_V_per_m2": 15.8, "asymmetry": 0.03}, "F3": {"Vzz_1e21_V_per_m2": 17.4, "asymmetry": 0.03}}}, "structure": {"cell": {"a": 6.186, "b": 6.193, "c": 10.22, "beta": 124.78}, "sites": [["K", "4e", 0.2261, 0.0434, 0.7419], ["Na", "2a", 0, 0, 0], ["Hg", "2d", 0.5, 0, 0.5], ["F", "4e", 0.159, 0.2179, 0.4541], ["F", "4e", 0.2608, 0.7261, 0.4595], ["F", "4e", 0.3447, 0.0249, 0.2588]], "relaxed_in": "r²SCAN", "starting_structure": "a calculated one from the Alexandria database"}, "ground_state": {"method": "r²SCAN", "program": "dft", "energy_above_hull_meV_per_atom": 0, "magnetic_order": "ferromagnetic", "kind_of_order_is_decided_in_this_method": false}, "notes_on_the_results": {"notes": ["Where the asymmetry is near 1, Vzz's sign and axis say little.", "The remaining notes are on the crystal's structure and ground state.", "The magnetic order is undecided, since the lowest states are too close to rank with confidence.", "The gap depends on the order: in r²SCAN and on the same k-points, another state, with opposed spins and no net moment, has a gap that is 0.06 eV wider.", "In r²SCAN, a gap as narrow as this crystal's is often half the real one, or less."]}, "run_times": {"this_property": ["r²SCAN single point with electric field gradients (20 atoms, 120 k-points, spin-polarised): 40 s on 4 vCPUs (Intel Xeon)."]}}